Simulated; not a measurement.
{"formula": "Ca3Zn3Te2O12", "space_group": "Ia-3d", "property": "self-trapping of a carrier as a small polaron", "of": {"carrier": "electron"}, "method": {"name": "r²SCAN supercell at one k-point, searched from several distortions in PBEsol, with the carrier's self-interaction avoided by taking its energy from an orbital of the distorted, neutral cell and its forces from a run with a twentieth of it, and corrected for the cell's size", "program": "VASP 6.6.1, with our DFT code for the permittivities, and pydefect 0.10.1 for the correction", "known_error": "In 34 cases in oxides and halides, of which only three were free holes, it agreed with measurement on whether a carrier traps itself."}, "notes": ["The supercell has 80 atoms, and its images lie 10.9 Å apart. In that cell, at one mean-value k-point, away from Γ, VASP relaxed one starting distortion with PBEsol, and then with r²SCAN the lowest that stayed localised. In r²SCAN, at that k-point, the undistorted cell's lowest empty orbital is 58% on O, 25% on Te and 14% on Zn, counting only what lies within spheres about the atoms, which would miss much of it if it is s-like. The electron's level is the energy of the lowest empty orbital of the distorted, neutral cell.", "The values leave out spin–orbit coupling.", "The remaining notes are on the crystal's structure and ground state.", "The gap in r²SCAN is typically 20 to 30% too narrow, by our tests."], "caution": "Some of these results are doubtful; see the notes after them.", "structure": {"cell": {"a": 12.575}, "sites": [["Ca", "24c", 0.125, 0, 0.25], ["Zn", "24d", 0.375, 0, 0.25], ["Te", "16a", 0, 0, 0], ["O", "96h", 0.0268, 0.0499, 0.6429]], "relaxed_in": "r²SCAN", "starting_structure": "a measured one from the Crystallography Open Database"}, "values": {"trapping_energy_eV": null}, "ground_state": {"method": "r²SCAN", "program": "our DFT code", "energy_above_hull_meV_per_atom": 0, "magnetic_order": "none"}, "notes_on_the_results": {"notes": ["The numbers below aren't settled, and the electron may not be trapped at all, since it is spread over many atoms, and bound only by the correction for the cell's size.", "A localised electron gains only 0.01 eV over a free one at the conduction-band bottom, which is too little to tell whether it traps itself. Its level lies 1.16 eV below that edge, and the distortion costs 1.15 eV of that.", "24% of its orbital is on one Te, with 57% in all on six O nearby. The Te's 6 bonds to O, of 1.93 Å, lengthen by 0.10 Å.", "These energies already include pydefect's correction for the cell's small size, mostly for the ions' polarisation beyond it. It lowers the electron's energy by 0.33 eV and deepens its level by 0.67 eV, but those parts depend on the supercell, and only the totals belong to the crystal. The correction uses a high-frequency permittivity of 3.6, and a static permittivity of 10.1.", "Hopping barrier: not settled, since at a hop's midpoint the carrier spreads too far for this cell to show whether it is still bound."]}, "run_times": {"this_property": ["Our DFT code, r²SCAN single point (80 atoms, 3×3×3 k-mesh): 11 s on 16 vCPUs (AMD EPYC).", "Our DFT code, r²SCAN DFPT Γ-point phonons, permittivity and Born charges with their ground state (80 atoms, 3×3×3 k-mesh, further k-points of its own for the field's response): 24 min on 16 vCPUs (Intel Xeon).", "pydefect, finite-size charge corrections, 2 runs: 2 to 3 s each on 4 vCPUs."]}}